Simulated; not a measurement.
{"formula": "Ta9VO25", "space_group": "I-4", "property": "point defect", "of": {"defect": "Fe on Ta's site", "site": ["Ta", "8g", 0.1184, 0.6764, 0.997]}, "method": {"name": "HSE06 supercell at one k-point, with the atoms held where r²SCAN left them after a search in PBEsol, and corrected for its size", "program": "VASP 6.6.1, with our DFT code for the band gap and the permittivities, and pydefect 0.10.1 for the correction", "known_error": "Twelve levels of V to Ni in five semiconductors, none an oxide or halide, lay 0.2 eV too near the valence band on average and up to 0.75."}, "notes": ["VASP then ran HSE06 on seven of the defect's structures and on the perfect cell, with the atoms held. Those are the states that were stable in r²SCAN or might become so, and the hybrid hasn't tested any other charge. The valence-band top is the perfect cell's highest level, moved by r²SCAN's step from its k-point to the true top, and the gap of 4.0 eV is HSE06's by our DFT code. These values leave out spin–orbit coupling, which hardly changes the ground state's gap.", "The remaining notes are on the crystal's structure and ground state.", "In our tests on thirteen oxides of pentavalent V, the gap in r²SCAN was from 13% narrower than the measured one to 30% wider, and more often wider."], "caution": "Some of these results are doubtful; see the notes after them.", "values": {"stable_charges": null, "transition_levels": null}, "structure": {"cell": {"a": 15.734, "c": 3.828}, "sites": [["Ta", "2a", 0, 0, 0], ["Ta", "8g", 0.1033, 0.2201, 0.9984], ["Ta", "8g", 0.1184, 0.6764, 0.997], ["V", "2c", 0, 0.5, 0.25], ["O", "2b", 0, 0, 0.5], ["O", "8g", 0.0114, 0.7211, 0.9954], ["O", "8g", 0.052, 0.1157, 0], ["O", "8g", 0.0563, 0.4275, 0.4885], ["O", "8g", 0.1128, 0.2524, 0.4975], ["O", "8g", 0.1475, 0.6585, 0.5024], ["O", "8g", 0.1767, 0.7833, 0.0066]], "relaxed_in": "r²SCAN", "starting_structure": "a calculated one from the Materials Project"}, "ground_state": {"method": "r²SCAN", "program": "our DFT code", "energy_above_hull_meV_per_atom": 0, "magnetic_order": "none"}, "notes_on_the_results": {"notes": ["Charges from +3 to −3 were calculated, in a supercell of 105 atoms whose images lie 11.5 Å apart. There, at one mean-value k-point, away from Γ, VASP relaxed 35 defect structures with PBEsol, and then, with r²SCAN, the best at each charge that the defect held. A relaxation stops, often at its first step in the second functional, once it is predicted to gain under 4 meV more in the first or 8 meV in the second, and that gain is counted. One that runs out of steps may have up to 50 meV left. The size correction (after Kumagai and Oba) uses a static permittivity of 35 to 55 by axis. Of three sites it is on the one that is lowest at a charge of −3, by 0.23 and 1.07 eV in PBEsol. Its other charges were started only there, and on another site its levels may differ.", "Its levels in HSE06 aren't settled, since not every run finished soundly.", "Counting from the valence-band top, the study from r²SCAN's energies, in the same gap, has (+2/0) at 1.17 eV; (0/−1) at 1.22 eV; (−1/−2) at 1.56 eV; (−2/−3) at 3.55 eV.", "These further numbers aren't settled. By HSE06's own states, at +2, +1, −1, −2 and −3, (+2/−2) lies 1.15 eV above the valence-band top, and (−2/−3) lies 0.28 eV below the conduction-band bottom."]}, "run_times": {"this_property": ["Our DFT code, r²SCAN single point (35 atoms, 24 k-points): 26 s on 4 vCPUs (AMD EPYC).", "Our DFT code, HSE06 single point with band energies (35 atoms, 24 k-points, bands at 3 k-points): 5.2 min on 16 vCPUs (AMD EPYC).", "Our DFT code, r²SCAN single point with band energies (35 atoms, 40 k-points, bands at 4 k-points): 15 s on 16 vCPUs (AMD EPYC).", "Our DFT code, r²SCAN DFPT Γ-point phonons, permittivity and Born charges with their ground state (35 atoms, 24 k-points, further k-points of its own for the field's response): 2.6 min on 16 vCPUs (AMD EPYC).", "Our DFT code, r²SCAN DFPT Γ-point phonons with their ground state (35 atoms, 80 k-points): 4.8 min on 16 vCPUs (AMD EPYC).", "pydefect, finite-size charge corrections, 41 runs: 2 to 4 s each on 4 vCPUs, summing to 1.8 min.", "Its runs, timed or not, include those on the perfect crystal, and the semilocal search for the defect's structures."]}}